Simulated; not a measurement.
{"formula": "C5H17N2NaO11P2", "space_group": "P-1", "property": "band gap", "method": {"name": "HSE06, without phonons or spin–orbit coupling, but for the values that name the coupling", "program": "dft", "known_error": "In our tests on crystals other than halides to which it gave 4 to 6 eV, HSE06 missed 14 measured band gaps by 0.4 eV on average, nearly always too narrow, and 28 edges of absorption by as much, either way."}, "notes": ["HSE06's band edges were sought on its k-mesh, at points where the ground state's bands lie at or near their edges, and where its own levels pointed to a narrower gap. So a place that symmetry doesn't fix is usually taken from those bands, and is only rough.", "Coordinates of k are in the reciprocal axes of the conventional cell."], "values": {"band_gap_eV": 5.67, "gap_type": "indirect", "valence_top_at": "near k = (0.25, 0, 0.5)", "conduction_bottom_at": "zone-boundary point k = (0, 0.5, 0.5)", "least_direct_gap_eV": 5.73, "least_direct_gap_at": "zone-boundary point k = (0, 0.5, 0)", "band_gap_with_spin_orbit_eV": 5.67}, "structure": {"cell": {"a": 6.609, "b": 6.527, "c": 15.387, "alpha": 83.9, "beta": 83.36, "gamma": 85.95}, "sites": [["Na", "2i", 0.1524, 0.2886, 0.0542], ["C", "2i", 0.0599, 0.2057, 0.3987], ["C", "2i", 0.0844, 0.2378, 0.483], ["C", "2i", 0.2172, 0.1688, 0.3239], ["C", "2i", 0.2448, 0.7317, 0.5297], ["C", "2i", 0.3287, 0.3654, 0.2857], ["P", "2i", 0.1411, 0.5577, 0.2411], ["P", "2i", 0.4616, 0.7098, 0.7966], ["O", "2i", -0.0077, 0.0047, 0.1348], ["O", "2i", 0.019, 0.6539, 0.3166], ["O", "2i", 0.0241, 0.4493, 0.1823], ["O", "2i", 0.2076, 0.6409, 0.0039], ["O", "2i", 0.2704, 0.7291, 0.1821], ["O", "2i", 0.3221, 0.8684, 0.7489], ["O", "2i", 0.3288, 0.1428, 0.9303], ["O", "2i", 0.3477, 0.5041, 0.8203], ["O", "2i", 0.3763, 0.2366, 0.6489], ["O", "2i", 0.414, 0.4367, 0.3567], ["O", "2i", 0.46, 0.2236, 0.1232], ["N", "2i", 0.1059, 0.7234, 0.4746], ["N", "2i", 0.1472, 0.7757, 0.607], ["H", "2i", 0.1035, 0.0648, 0.8954], ["H", "2i", 0.1013, 0.9413, 0.8172], ["H", "2i", 0.1257, 0.6873, 0.41], ["H", "2i", 0.1512, 0.1035, 0.2721], ["H", "2i", 0.2187, 0.7978, 0.662], ["H", "2i", 0.1716, 0.85, 0.1666], ["H", "2i", 0.2191, 0.2368, 0.5163], ["H", "2i", 0.191, 0.5219, 0.8166], ["H", "2i", 0.2405, 0.6736, 0.0605], ["H", "2i", 0.2337, 0.2892, 0.6626], ["H", "2i", 0.3269, 0.6786, 0.9633], ["H", "2i", 0.3334, 0.0561, 0.3479], ["H", "2i", 0.3753, 0.2564, 0.8878], ["H", "2i", 0.3825, 0.1102, 0.6892], ["H", "2i", 0.4073, 0.7076, 0.515], ["H", "2i", 0.4177, 0.0222, 0.9153], ["H", "2i", 0.4881, 0.5649, 0.3391]], "relaxed_in": "r²SCAN+rVV10", "starting_structure": "a measured one from the Crystallography Open Database"}, "ground_state": {"method": "r²SCAN+rVV10", "program": "dft", "energy_above_hull_meV_per_atom": 133, "band_gap_eV": 4.63, "magnetic_order": "none"}, "notes_on_the_results": {"notes": ["Spin–orbit coupling doesn't change the gap in r²SCAN on this structure, and so is taken not to change HSE06's."]}, "run_times": {"this_property": ["HSE06 single point with band energies (76 atoms, 12 k-points, bands at 7 k-points): 57 s on 32 vCPUs (Intel Xeon).", "r²SCAN single point, 2 runs (76 atoms): 17 s (16 k-points) and 45 s (60 k-points) on 16 vCPUs (Intel Xeon).", "r²SCAN single point with band energies, 3 runs (76 atoms, 16 k-points): from 16 s (bands at 15 k-points) to 86 s (bands at 67 k-points) on 16 vCPUs (Intel Xeon), summing to 2.6 min.", "r²SCAN+SOC single point with band energies (76 atoms, 16 k-points, with a search for the band edges over many further k-points): 44 s on 16 vCPUs (Intel Xeon).", "Together these used 1.7 vCPU-hours.", "Of these, the runs added for a study of the band edges with spin–orbit coupling (methods run: r²SCAN, r²SCAN+SOC) used 70 vCPU-minutes.", "A calculation may also rest on runs that weren't added for it."]}}